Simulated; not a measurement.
{"formula": "ZnSiP2", "space_group": "I-42d", "property": "the electronic and static permittivities, Born charges and optical vibrations at Γ", "method": {"name": "the dielectric response, starting from the crystal as relaxed in r²SCAN+D4", "program": "our DFT code", "run_in": "r²SCAN+D4", "as_run": ["Our DFT code calculated the response to a field by perturbation theory in r²SCAN, and the vibrations at Γ from displacements in r²SCAN+D4, for the relaxed crystal."], "by_quantity": ["birefringence: r²SCAN, of the electrons alone, at long wavelengths; in size", "electronic permittivity: r²SCAN", "refractive index: r²SCAN, of the electrons alone, at long wavelengths"], "in_general": "Perturbation theory gives the electronic permittivity and, except in most magnets, the Born charges. Where it can't take the ground state's functional, another stands in. Harmonic vibrations give the ions' part. Against measurements, r²SCAN's electronic permittivity was typically 5% off (HSE06's 2%), at worst 31% high or 66% low, and the top frequency 3%. Across 120 crystals, r²SCAN's static permittivity was typically 4% off below 20, and 21% above. Our DFT code gives the electrons' response and force constants. A repeat uses VASP. Our own scripts take slopes where runs give only forces or Berry phases, impose symmetry and sum rules, find the modes, and apply Gonze and Lee's formulas."}, "notes": ["Our DFT code calculated the response to a field by perturbation theory in r²SCAN, and the vibrations at Γ from displacements in r²SCAN+D4, for the relaxed crystal."], "values": {"electronic_permittivity": "9.48 (in r²SCAN)", "static_permittivity": 11.2, "refractive_index": "3.079 (in r²SCAN)", "birefringence": "0.015 (in r²SCAN)", "lowest_optical_vibration_at_Γ_in_cm⁻¹": 109, "highest_vibration_at_Γ_without_the_longitudinal_shift_in_cm⁻¹": 495, "highest_vibration_at_Γ_with_the_longitudinal_shift_in_cm⁻¹": 518}, "structure": {"cell": {"a": 5.357, "c": 10.433}, "sites": [["Zn", "4a", 0, 0, 0], ["Si", "4b", 0, 0, 0.5], ["P", "8d", 0.2665, 0.25, 0.125]], "relaxed_in": "r²SCAN+D4", "starting_structure": "a calculated one from the Open Quantum Materials Database"}, "notes_on_the_results": {"notes": ["Electronic permittivity ε∞, with the ions held: 9.45 in the plane of a and b and 9.55 along c, with a mean of 9.48. Well below the gap and above the vibrations, the mean gives a refractive index of 3.079, and the birefringence is 0.015, with the higher index for a field along c.", "Born charges in e, as means over directions: Zn +1.60, Si +2.19, P −1.90 (principal values −2.10, −1.84 and −1.75).", "Static permittivity, with the ions free and the cell held: 11.1 in the plane of a and b and 11.2 along c, with a mean of 11.2. Of the 1.67 that the ions add to the mean, 0.57 comes from the vibration at 494 cm⁻¹ (kinetic energy 56% Si and 44% P), 0.28 from that at 351 cm⁻¹ (81% P and 15% Zn) and 0.27 from that at 495 cm⁻¹ (54% P and 46% Si). The lowest vibration that adds 0.1 or more is at 189 cm⁻¹ (35% Zn, 34% P and 32% Si), and adds 0.16. The polar vibrations' mean frequency, weighted by what each adds and taken over inverse squares, is 347 cm⁻¹.", "Optical vibrations at Γ, without the longitudinal shift, in cm⁻¹: 109* (×2), 136, 152*, 189* (×2), 265* (×2), 331, 331* (×2), 337, 342, 351*, 392, 464* (×2), 471, 494* (×2), 495*. Those marked * are infrared-active. The lowest one's kinetic energy is 74% Zn and 22% P, and the highest one's 54% P and 46% Si. With the field that a long polar wave brings, the highest frequency in any direction is 518 cm⁻¹, and that vibration's kinetic energy is 56% Si and 44% P."]}, "run_times": {"this_calculation": ["Our DFT code, r²SCAN+D4 finite-difference Γ-point phonons with their ground state (8 atoms, 5×5×5 k-mesh): 22 s on 16 vCPUs (AMD EPYC).", "Our DFT code, r²SCAN DFPT permittivity and Born charges with their ground state (8 atoms, 5×5×5 k-mesh, 6×6×6 k-mesh for the field's response in a reduced basis): 35 s on 16 vCPUs (AMD EPYC).", "Together these used 15 vCPU-minutes."]}}